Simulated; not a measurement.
{"formula": "Rb(H2SO4)(HSO4)", "space_group": "P2_1/c", "property": "effective masses", "method": {"name": "r²SCAN without spin–orbit coupling or phonons, as the bare bands' conductivity masses, averaged over each edge's carriers at 300 K", "program": "The DFT code and BoltzTraP2 26.3.1", "known_error": "We have no test on bands as narrow as its holes', whose masses depend strongly on the functional, and whose real carriers often hop as small polarons, while in our tests the electrons' masses of 12 semiconductors were 8% off HSE06's."}, "notes": ["A carrier's mass is the harmonic mean over directions.", "The distance to the next band is the least at one k-point, among the states within 0.1 eV of the edge.", "A density-of-states mass gives the effective density of states at 300 K, and can lie under the conductivity mass where a band isn't parabolic.", "Coordinates of k are in the reciprocal axes of the conventional cell.", "The remaining notes are on the crystal's structure and ground state.", "The gap in r²SCAN is typically 20 to 30% too narrow, by our tests."], "caution": "Some of these results are doubtful; see the notes after them.", "values": {"electron_mass_mₑ": 0.55, "electron_masses_by_direction_mₑ": {"at 16° from the normal to the ab plane": 0.53, "along b": 0.55, "at 16° from a": 0.56}, "electron_density_of_states_mass_mₑ": 0.54, "effective_density_of_conduction_states_at_300_K_per_cm3": 1e+19, "conduction_bottom_at": "Γ", "distance_to_the_next_conduction_band_eV": 0.86, "hole_mass_mₑ": 19, "hole_masses_by_direction_mₑ": {"at 12° from c": 13, "along b": 23, "at 12° from the normal to the bc plane": 24}, "hole_density_of_states_mass_mₑ": 14, "effective_density_of_valence_states_at_300_K_per_cm3": 1.4e+21, "valence_top_at": "near k = (0.05, 0, 0.32)", "distance_to_the_next_valence_band_eV": 0.0}, "structure": {"cell": {"a": 7.361, "b": 12.419, "c": 7.914, "beta": 93.5}, "sites": [["Rb", "4e", 0.218, 0.0609, 0.1634], ["H", "4e", 0.1055, 0.7455, 0.6003], ["H", "4e", 0.33, 0.544, 0.113], ["H", "4e", 0.4747, 0.6549, 0.7574], ["S", "4e", 0.2466, 0.1124, 0.6792], ["S", "4e", 0.2526, 0.6984, 0.3222], ["O", "4e", 0.1056, 0.0734, 0.7804], ["O", "4e", 0.0861, 0.699, 0.1894], ["O", "4e", 0.178, 0.6526, 0.4728], ["O", "4e", 0.218, 0.2085, 0.5819], ["O", "4e", 0.2975, 0.0244, 0.5492], ["O", "4e", 0.3129, 0.69, 0.8477], ["O", "4e", 0.3942, 0.6316, 0.2538], ["O", "4e", 0.418, 0.122, 0.8023]], "relaxed_in": "r²SCAN", "starting_structure": "a calculated one from the Materials Project"}, "ground_state": {"method": "r²SCAN", "program": "dft", "energy_above_hull_meV_per_atom": 0, "magnetic_order": "none"}, "notes_on_the_results": {"notes": ["A check of the slopes at some points suggests that the interpolation makes the holes about 9% too heavy."]}, "run_times": {"this_property": ["r²SCAN single point with band energies, 7 runs (56 atoms, 16 k-points): from 11 s (bands at 1 k-point) to 2.0 min (bands at 320 k-points) on 16 vCPUs (AMD EPYC), summing to 6.9 min.", "BoltzTraP2, band interpolation and Boltzmann transport (56 atoms, 14 bands, 419 irreducible k-points): 9 s on 4 vCPUs (AMD EPYC).", "Together these used 1.9 vCPU-hours."]}}